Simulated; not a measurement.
{"formula": "TiTeSe4", "space_group": "C2/m", "property": "relaxed structure and formation energy", "method": {"name": "r²SCAN+rVV10", "program": "dft", "known_error": "On layered crystals in our tests, it missed measured formation enthalpies by 0.08 eV per atom and volumes by 1.9% on average. Its competing phases and elements may have used any of our builds. Put on one zero, their energies agreed within 0.13 meV per atom in nine of ten, but about one magnetic run in fifty ended in another state."}, "notes": ["A learned potential took the relaxation's first steps, and DFT finished it. No distortion of lower symmetry was looked for, except any that an order of spins or orbitals brings, so the crystal may be unstable against one.", "The values with spin–orbit coupling rest on a further run, with no atom moved. All the others leave it out.", "The hull is built from a list of measured and predicted phases of these elements, in the same method. Most of those were relaxed by a learned potential and then loosely by DFT, which in a few left the potential's cell as it was.", "In our tests the cohesive energies of 22 transition metals missed by 0.4 eV per atom on average, and a compound carries its elements' errors in proportion.", "A label such as Se1 counts that element's sites, in the structure's order.", "The formation energy is relative to ω-Ti (lower in r²SCAN+rVV10 than its usual form), trigonal Te and trigonal Se."], "caution": "Some of these results are doubtful; see the notes after them.", "structure": {"cell": {"a": 12.516, "b": 3.731, "c": 6.668, "beta": 99.5}, "sites": [["Ti", "2a", 0, 0, 0], ["Te", "2d", 0, 0.5, 0.5], ["Se", "4i", 0.1273, 0, 0.3449], ["Se", "4i", 0.3795, 0, 0.1154]], "relaxed_in": "r²SCAN+rVV10", "before_relaxation": {"source": "a calculated one from the Open Quantum Materials Database", "space_group": "P-1", "cell": {"a": 3.744, "b": 6.703, "c": 6.781, "alpha": 98.86, "beta": 104.39, "gamma": 90.05}, "sites": [["Ti", "1a", 0, 0, 0], ["Te", "1e", 0.5, 0.5, 0], ["Se", "2i", 0.1094, 0.342, 0.2432], ["Se", "2i", 0.3968, 0.1158, 0.7693]]}}, "values": {"formation_energy_eV_per_atom": -0.626, "energy_above_hull_meV_per_atom": 32, "cohesive_energy_eV_per_atom": 3.66, "band_gap_eV": 0.16, "gap_is_direct": false, "least_direct_gap_eV": 0.29, "density_g_per_cm3": 5.31, "volume_Å3_per_atom": 25.59, "magnetic_order": "none", "formation_energy_with_spin_orbit_eV_per_atom": -0.62, "band_gap_with_spin_orbit_eV": 0.13, "least_direct_gap_with_spin_orbit_eV": 0.25, "dimensions_of_bonding": 2, "is_polar": false, "nearest_neighbours_Å": {"Ti–Se": 2.57, "Te–Se": 2.75}, "neighbours": {"Ti": "6 Se (2 at 2.57 and 4 at 2.59 Å) [TiSe₆ octahedron]", "Te": "6 Se (2 at 2.75 and 4 at 2.76 Å) [TeSe₆ octahedron, angles 85 to 95°]", "Se1": "1 Ti at 2.57 Å and 2 Te at 2.76 Å", "Se2": "2 Ti at 2.59 Å and 1 Te at 2.75 Å"}, "shortest_distances_of_other_pairs_Å": {"Ti–Ti": 3.73}, "lowest_mixture_of_other_formulas": [{"formula": "TeSe2", "space_group": "C2", "share_of_atoms": 0.5, "formation_energy_eV_per_atom": -0.014, "structure_is_from": "the Materials Project"}, {"formula": "TiSe2", "space_group": "P-3m1", "share_of_atoms": 0.5, "formation_energy_eV_per_atom": -1.304, "structure_is_from": "the Materials Project"}], "energy_above_that_mixture_meV_per_atom": 32}, "notes_on_the_results": {"notes": ["With a gap as narrow as this crystal's, r²SCAN+rVV10 can put the wrong valley lowest, as it does in Ge.", "The crystal's relaxation began in space group P-1 with 6 atoms in the primitive cell, and ended within 0.03 Å of the higher symmetry of space group C2/m.", "Through its 6 Se, Ti shares edges with 2 Ti and 4 Te. Through its 6 Se, Te shares edges with 4 Ti and 2 Te.", "The strongest bonds, judged by their lengths, form layers, and the shortest contact between those is Se–Se at 3.73 Å.", "Another structure of this formula, one built by analogy in space group P2/m, lies 6 meV per atom below the crystal. That structure has a formation energy of −0.632 eV per atom and 25.1 Å³ per atom, and is listed with 6 atoms in its primitive cell. On its own mesh of k-points, that structure's gap is 0.2 eV in r²SCAN+rVV10 (a full calculation, which looks between those k-points, may find it up to 1 eV narrower, or closed).", "No moments survive from a start with parallel spins.", "The band gap is indirect, from the zone-boundary point k = (0, 0, 0.5) to the zone-boundary point k = (1, 0, 0). The least direct gap lies at the zone-boundary point k = (0, 0, 0.5). Here k is in the reciprocal axes of the conventional cell.", "Spin–orbit coupling changes the gap by at most a third, and on average narrows the direct gaps by under a third of the least one, so the bands are taken not to be inverted by it.", "In r²SCAN+rVV10, a gap as narrow as this crystal's is often half the real one, or less."]}, "run_times": {"relaxation_and_ground_state": ["The learned potential PET-MAD, first guess at the structure, which DFT may not use (6 atoms): 13 s on 4 vCPUs (AMD EPYC).", "r²SCAN+rVV10 single point, 5 runs (6 atoms): from 8 s (80 k-points) to 16 s (80 k-points, spin-polarised, light settings) on 4 vCPUs (AMD EPYC), summing to 60 s.", "r²SCAN+rVV10 relaxation, 2 runs (6 atoms): 11 s (270 k-points, 6 steps) and 12 s (128 k-points, 8 steps) on 16 vCPUs (AMD EPYC).", "r²SCAN+rVV10 single point with band energies (6 atoms, 144 k-points, bands at 216 k-points): 8 s on 16 vCPUs (AMD EPYC).", "r²SCAN+rVV10 single point with band energies (6 atoms, 144 k-points, bands at 25 k-points): 11 s on 4 vCPUs (AMD EPYC).", "r²SCAN+rVV10+SOC single point with band energies, 2 runs (6 atoms, 80 k-points): 8 s (bands at 10 k-points) and 10 s (with a search for the band edges over many further k-points) on 16 vCPUs (AMD EPYC).", "Together these used 19 vCPU-minutes."]}}